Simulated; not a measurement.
{"formula": "Ca6SnO8", "space_group": "Fm-3m", "property": "point defect", "of": {"defect": "interstitial Ca"}, "method": {"name": "r²SCAN supercell at one k-point, searched from several starting structures in PBEsol, relaxed in VASP, given its energies by single points in our DFT code, corrected for its size, and set against HSE06's band edges", "program": "VASP 6.6.1 for the supercells' structures, with our DFT code for their energies, our DFT code for the band edges and the permittivity, and pydefect 0.10.1 for the correction", "known_error": "This sort of defect wasn't checked systematically, but donors' levels deeper than 0.1 eV were 0.4 eV from measured ones on average, and anion vacancies' 0.6 eV; formation energies were 0.5 eV off for Schottky and Frenkel pairs, nearly all in halides, and a like calculation of neutral oxygen vacancies was 0.8 eV off. All those tests but the oxygen vacancies' had VASP's energies for the supercells, and not our DFT code's. The cells weren't relaxed again in our DFT code, which would usually change the energies only slightly."}, "notes": ["Charges from +2 to 0 were calculated, in a supercell of 60 atoms whose images lie 9.5 Å apart. There, at one mean-value k-point, away from Γ, VASP relaxed seven defect structures with PBEsol, and then, with r²SCAN, the best at each charge that the defect held. A relaxation stops, often at its first step in the second functional, once it is predicted to gain under 4 meV more in the first or 8 meV in the second, and that gain is counted. One that runs out of steps may have up to 50 meV left. The size correction (after Kumagai and Oba) uses a static permittivity of 11.1.", "Only its likeliest places were calculated, so a lower one may have been missed. Only the nearest neighbours are listed, so longer bonds may be left out. HSE06 often makes so wide a gap too narrow, by a few tenths of an eV or, in the widest, by over 2 eV, so levels may lie further from one edge or both than is given, and one just inside the true gap may be missed. The edges' error also passes into the formation energies of charged states, and of those with a shallow or localised carrier.", "The remaining notes are on the crystal's structure and ground state.", "The gap in r²SCAN is typically 20 to 30% too narrow, by our tests."], "caution": "Some of these results are doubtful; see the notes after them.", "structure": {"cell": {"a": 9.521}, "sites": [["Ca", "24d", 0, 0.25, 0.25], ["Sn", "4a", 0, 0, 0], ["O", "8c", 0.25, 0.25, 0.25], ["O", "24e", 0.2208, 0, 0]], "relaxed_in": "r²SCAN", "starting_structure": "a calculated one, made by putting other elements into a structure from the Materials Project or the Crystallography Open Database and relaxing it with the learned potential PET-OMat"}, "values": {"host_band_gap_eV": 4.9, "stable_charges": [2, 0], "further_charges_may_be_stable": true, "transition_levels": [{"charges": "+2/0", "above_valence_band_eV": 4.28, "below_conduction_band_eV": 0.63}], "formation_energy_with_fermi_level_at_valence_band_top_eV": {"+2": -5.89, "+1": -1.07, "0": 2.66}, "formation_energy_with_fermi_level_in_mid_gap_eV": -0.99, "growth_for_these_energies": {"favours_the_defect": "most", "chemical_potentials_from_elements_at_0_K_eV": {"Ca": -3.31}, "in_equilibrium_with": ["the phases into which the crystal would decompose, in its place", "elemental Sn", "solid CaO from the Materials Project", "solid Ca₂SnO₄ from the Materials Project"]}, "opposite_growth": {"chemical_potentials_from_elements_at_0_K_eV": {"Ca": -5.34}, "in_equilibrium_with": ["the phases into which the crystal would decompose, in its place", "O₂ gas at 1000 K and 1 bar", "solid CaO from the Materials Project"], "adds_to_formation_energy_eV": 2.02}}, "ground_state": {"method": "r²SCAN", "program": "our DFT code", "energy_above_hull_meV_per_atom": 14, "magnetic_order": "none"}, "notes_on_the_results": {"notes": ["Aligned by the mean electrostatic potential, HSE06's valence-band top lies 0.73 eV below r²SCAN's, and its conduction-band bottom 0.29 eV above r²SCAN's, whose gap is 3.89 eV with the supercell's settings. These values leave out spin–orbit coupling, which hardly changes the ground state's gap. Unless it is said below, a deep level stays put while those edges move, so its depth changes by that edge's shift.", "The formation energies and levels are from single points in our DFT code with r²SCAN, at the same k-point, on the structures that VASP relaxed: the perfect cell's and the defect's at charges of +2, +1 and 0. The elements' energies are our DFT code's too, as the chemical potentials are. The structures, the spins and the orbitals that decide which states count are VASP's. So are r²SCAN's own gap and band edges above.", "The level (+2/0) takes more than one electron at once (negative U), and there the charge +1 lies 0.54 eV higher.", "At a charge of +2, it has 6 O at 2.47 Å. At a charge of 0, it has 6 O at 2.23 to 2.52 Å.", "These energies put the crystal 14 meV per atom above its competing phases of other formulas, which is within the functional's error, so it is taken as level with them, which narrows the chemical potentials' range or fixes them. From its element at 0 K, whatever else that would form, it costs 3.31 eV less.", "No run was made at a negative charge, since the search stops where PBEsol shows no level of the defect's own for more electrons, so such a state isn't ruled out.", "O₂ is taken as no richer than at 1000 K and 1 bar, and all else is at 0 K. With the Fermi level less than 2.95 eV above the valence-band top its energy is below zero, so it would form until it had pushed the Fermi level back."]}, "run_times": {"this_property": ["Our DFT code, r²SCAN single point, 5 runs: from 5 s (15 atoms, 4×4×4 k-mesh) to 50 s (61 atoms, 1 k-point, spin-polarised, charged cell) on 4 vCPUs (Intel Xeon), summing to 2.1 min.", "Our DFT code, HSE06 single point with band energies (15 atoms, 3×3×3 k-mesh, bands at 1 k-point): 18 s on 16 vCPUs (AMD EPYC).", "Our DFT code, r²SCAN single point with band energies (15 atoms, 5×5×5 k-mesh, bands at 4 k-points): 10 s on 4 vCPUs (AMD EPYC).", "Our DFT code, r²SCAN DFPT Γ-point phonons, permittivity and Born charges with their ground state (15 atoms, 4×4×4 k-mesh, further k-points of its own for the field's response): 35 s on 16 vCPUs (Intel Xeon).", "pydefect, finite-size charge corrections, 7 runs: 2 to 3 s each on 4 vCPUs (AMD EPYC), summing to 20 s.", "Its runs, timed or not, include those on the perfect crystal, and any on an element, but not those behind its hull of competing phases."]}}